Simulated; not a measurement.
{"formula": "Sc3Pt2Zn3", "space_group": "P-62m", "property": "electric field gradients and quadrupole couplings", "method": {"name": "r²SCAN", "program": "dft", "known_error": "These runs use's own PAW data, which differ from the ground state's."}, "notes": ["The gradients are for atoms at rest. Vzz is the tensor's principal value of largest size. A coupling is the size of eQVzz/h, for the isotope's tabulated quadrupole moment Q (Stone, IAEA, INDC(NDS)-0833, 2021).", "Spin–orbit coupling is left out, which can move the gradients at and beside Pt. In our tests it moved some heavy elements' by next to nothing, and Bi's in Bi₂Se₃ by over half.", "We haven't compared a gradient at Pt with measurement, so the known error doesn't cover it."], "caution": "Some of these results are doubtful; see the notes after them.", "structure": {"cell": {"a": 6.97, "c": 3.446}, "sites": [["Sc", "3f", 0.4113, 0, 0], ["Pt", "2d", "1/3", "2/3", 0.5], ["Zn", "3g", 0.7754, 0, 0.5]], "relaxed_in": "r²SCAN", "starting_structure": "a calculated one from the Alexandria database"}, "values": {"sites": {"Sc": {"Vzz_1e21_V_per_m2": 4.63, "asymmetry": 0.03, "isotope": "45Sc", "quadrupole_coupling_size_MHz": 24.6, "highest_NQR_line_MHz": 5.28}, "Pt": {"Vzz_1e21_V_per_m2": 29.7, "asymmetry": 0.0, "Vzz_axis": "along c"}, "Zn": {"Vzz_1e21_V_per_m2": 6.25, "asymmetry": 0.54, "isotope": "67Zn", "quadrupole_coupling_size_MHz": 18.4, "highest_NQR_line_MHz": 5.27}}}, "ground_state": {"method": "r²SCAN", "program": "dft", "energy_above_hull_meV_per_atom": 67, "magnetic_order": "none"}, "notes_on_the_results": {"notes": ["By Löwdin's projections in the DFT code, Pt's d orbitals hold 9.09 electrons, and dxy + dx²−y² − (dxz + dyz)/2 − dz² is +0.02, with z along the axis of Vzz. These counts move charge from anions to cations, so they compare only between sites with like neighbours, and to about 0.03 electron. A positive imbalance makes Vzz more positive, but uneven p orbitals, which aren't counted, often outweigh it.", "The gradient at Pt is what is left of large parts that cancel.", "At Sc and Zn, a coarser mesh of k-points may change the gradient by up to a quarter, or by 0.04 × 10²¹ V/m² where it is small."]}, "run_times": {"this_property": ["r²SCAN single point with electric field gradients (8 atoms, 3,456 k-points): 75 s on 4 vCPUs (Intel Xeon).", "r²SCAN single point with electric field gradients on a coarser k-mesh as a check (8 atoms, 1,458 k-points): 28 s on 4 vCPUs (Intel Xeon).", "r²SCAN single point (8 atoms, 686 k-points): 20 s on 4 vCPUs (AMD EPYC).", "Together these used 8.2 vCPU-minutes."]}}